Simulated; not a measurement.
{"series": "A molecule breaks one of a surface atom's bonds (the etchant: HF; the proton's relay: NH₃; the surface: amorphous Si₃N₄ with 4.3 NH₂ and 4.3 NH per nm²; the site: 1; the atom's end groups at first: F; the kind of bond: one to the solid; the earlier steps' gas: HF)", "what_changes": "the number of earlier steps on that atom", "about": "These values are gathered from the members' own records, and the series may have further members that aren't given here. A pair of members is compared in the methods that have both. The methods disagree on it if two put it in opposite orders, each by more than any stated margin, and it's otherwise too close to tell if one is within that margin. Signs are counted likewise. A percentage is null where the mean size is within the margin. Agreement between methods doesn't show that they're right.", "quantities": [{"quantity": "the barrier from the lowest earlier minimum on the surface to the saddle, in eV", "methods_and_checks": ["Plane-wave PAW DFT on slabs in VASP 6.6.1, with no zero-point terms. A learned potential proposed the structures, r²SCAN+rVV10 converged them, and any other method is a single point on those. Where 17 saddles from the same search were set against experiments, mostly for small molecules on silicon and metals, r²SCAN+rVV10's energy from the gas was off by 0.38 eV on average (70% of their mean size), and too low in 16. Against seven measured activation energies of eliminations from silanes, halodisilanes and germanes in the gas, r²SCAN+rVV10 with zero-point terms was off by 0.18 eV on average (8%), and missed our mark on the changes between like reactions (0.28 eV off, or about 100% of their mean size). On those molecules ωB97M-V (7%) and CCSD(T) (5%) met our marks. The highest step of one atom's removal didn't predict the measured activation energies of eight whole etches of Si and SiO₂, and missed our mark. Three of those, all by halogens or their atoms, had a stage for which no path to a stable product was found, and the other five were off by 0.8 eV on average (about 80%). These checks, and any counts of repeated searches, are from calculations in our DFT code, another code. The quickest 26 of 28 steps that were searched afresh in both codes had the same sort of outcome, though in one a search found only a part of the path. Their r²SCAN+rVV10 barriers and other energies differed by a mean 0.018 eV (under 2%), and by at most 0.05 eV but for two reaction energies (0.13 and 0.28 eV), whose searches probably found different products. The other 2 weren't compared. RPBE has no dispersion term, so can put a state that dispersion binds, as it does a large adsorbed molecule, far too high. The methods' agreement is therefore also counted without it."], "members": [{"member": "0, (*N)₃SiF, bond to *N (a back bond)", "note": "Other bonds changed too, so its value isn't this step's."}, {"member": "1, (*N)₂SiF₂, bond to *N (a back bond)", "note": "Its own record lists a doubt.", "r²SCAN+rVV10": 0.98, "HSE06-D3(BJ)": 1.08, "rev-vdW-DF2": 1.0, "RPBE": 1.13}, {"member": "2, (*N)SiF₃, bond to *N (a back bond)", "note": "Its own record lists a doubt.", "r²SCAN+rVV10": 0.63, "HSE06-D3(BJ)": 0.72, "rev-vdW-DF2": 0.69, "RPBE": 0.82}], "agreement": {"margin": 0.03, "all methods but RPBE": {"on_each_member's_sign": {"agree": 2, "disagree": 0}, "on_each_pair's_order": {"agree": 1, "disagree": 0}}, "all methods": {"on_each_member's_sign": {"agree": 2, "disagree": 0}, "on_each_pair's_order": {"agree": 1, "disagree": 0}}, "HSE06-D3(BJ) against r²SCAN+rVV10": {"on_each_member's_sign": {"agree": 2, "disagree": 0}, "on_each_pair's_order": {"agree": 1, "disagree": 0}, "mean_difference": 0.095, "mean_absolute_difference_as_percent_of_the_mean_size": 11.8, "mean_absolute_difference_in_changes_between_members_as_percent_of_their_mean_size": 2.9}, "rev-vdW-DF2 against r²SCAN+rVV10": {"on_each_member's_sign": {"agree": 2, "disagree": 0}, "on_each_pair's_order": {"agree": 1, "disagree": 0}, "mean_difference": 0.04, "mean_absolute_difference_as_percent_of_the_mean_size": 5.0, "mean_absolute_difference_in_changes_between_members_as_percent_of_their_mean_size": 11.4}, "RPBE against r²SCAN+rVV10": {"on_each_member's_sign": {"agree": 2, "disagree": 0}, "on_each_pair's_order": {"agree": 1, "disagree": 0}, "mean_difference": 0.17, "mean_absolute_difference_as_percent_of_the_mean_size": 21.1, "mean_absolute_difference_in_changes_between_members_as_percent_of_their_mean_size": 11.4}}}, {"quantity": "the largest rise on the whole way from the reactants to the products, any desorption included, in eV", "methods_and_checks": ["Plane-wave PAW DFT on slabs in VASP 6.6.1, with no zero-point terms. A learned potential proposed the structures, r²SCAN+rVV10 converged them, and any other method is a single point on those. Where 17 saddles from the same search were set against experiments, mostly for small molecules on silicon and metals, r²SCAN+rVV10's energy from the gas was off by 0.38 eV on average (70% of their mean size), and too low in 16. Against seven measured activation energies of eliminations from silanes, halodisilanes and germanes in the gas, r²SCAN+rVV10 with zero-point terms was off by 0.18 eV on average (8%), and missed our mark on the changes between like reactions (0.28 eV off, or about 100% of their mean size). On those molecules ωB97M-V (7%) and CCSD(T) (5%) met our marks. The highest step of one atom's removal didn't predict the measured activation energies of eight whole etches of Si and SiO₂, and missed our mark. Three of those, all by halogens or their atoms, had a stage for which no path to a stable product was found, and the other five were off by 0.8 eV on average (about 80%). These checks, and any counts of repeated searches, are from calculations in our DFT code, another code. The quickest 26 of 28 steps that were searched afresh in both codes had the same sort of outcome, though in one a search found only a part of the path. Their r²SCAN+rVV10 barriers and other energies differed by a mean 0.018 eV (under 2%), and by at most 0.05 eV but for two reaction energies (0.13 and 0.28 eV), whose searches probably found different products. The other 2 weren't compared. RPBE has no dispersion term, so can put a state that dispersion binds, as it does a large adsorbed molecule, far too high. The methods' agreement is therefore also counted without it."], "members": [{"member": "0, (*N)₃SiF, bond to *N (a back bond)", "note": "Other bonds changed too, so its value isn't this step's."}, {"member": "1, (*N)₂SiF₂, bond to *N (a back bond)", "note": "Its own record lists a doubt.", "r²SCAN+rVV10": 0.98, "HSE06-D3(BJ)": 1.08, "rev-vdW-DF2": 1.0, "RPBE": 1.13}, {"member": "2, (*N)SiF₃, bond to *N (a back bond)", "note": "Its own record lists a doubt. It includes the relay's own desorption.", "r²SCAN+rVV10": 1.29, "HSE06-D3(BJ)": 1.3, "rev-vdW-DF2": 1.22, "RPBE": 0.82}], "agreement": {"margin": 0.03, "all methods but RPBE": {"on_each_member's_sign": {"agree": 2, "disagree": 0}, "on_each_pair's_order": {"agree": 1, "disagree": 0}}, "all methods": {"on_each_member's_sign": {"agree": 2, "disagree": 0}, "on_each_pair's_order": {"agree": 0, "disagree": 1}}, "HSE06-D3(BJ) against r²SCAN+rVV10": {"on_each_member's_sign": {"agree": 2, "disagree": 0}, "on_each_pair's_order": {"agree": 1, "disagree": 0}, "mean_difference": 0.055, "mean_absolute_difference_as_percent_of_the_mean_size": 4.8, "mean_absolute_difference_in_changes_between_members_as_percent_of_their_mean_size": 29.0}, "rev-vdW-DF2 against r²SCAN+rVV10": {"on_each_member's_sign": {"agree": 2, "disagree": 0}, "on_each_pair's_order": {"agree": 1, "disagree": 0}, "mean_difference": -0.025, "mean_absolute_difference_as_percent_of_the_mean_size": 4.0, "mean_absolute_difference_in_changes_between_members_as_percent_of_their_mean_size": 29.0}, "RPBE against r²SCAN+rVV10": {"on_each_member's_sign": {"agree": 2, "disagree": 0}, "on_each_pair's_order": {"agree": 0, "disagree": 1}, "mean_difference": -0.16, "mean_absolute_difference_as_percent_of_the_mean_size": 27.3, "mean_absolute_difference_in_changes_between_members_as_percent_of_their_mean_size": 200.0}}}, {"quantity": "the saddle's energy from the gas, in eV", "methods_and_checks": ["Plane-wave PAW DFT on slabs in VASP 6.6.1, with no zero-point terms. A learned potential proposed the structures, r²SCAN+rVV10 converged them, and any other method is a single point on those. Where 17 saddles from the same search were set against experiments, mostly for small molecules on silicon and metals, r²SCAN+rVV10's energy from the gas was off by 0.38 eV on average (70% of their mean size), and too low in 16. Against seven measured activation energies of eliminations from silanes, halodisilanes and germanes in the gas, r²SCAN+rVV10 with zero-point terms was off by 0.18 eV on average (8%), and missed our mark on the changes between like reactions (0.28 eV off, or about 100% of their mean size). On those molecules ωB97M-V (7%) and CCSD(T) (5%) met our marks. The highest step of one atom's removal didn't predict the measured activation energies of eight whole etches of Si and SiO₂, and missed our mark. Three of those, all by halogens or their atoms, had a stage for which no path to a stable product was found, and the other five were off by 0.8 eV on average (about 80%). These checks, and any counts of repeated searches, are from calculations in our DFT code, another code. The quickest 26 of 28 steps that were searched afresh in both codes had the same sort of outcome, though in one a search found only a part of the path. Their r²SCAN+rVV10 barriers and other energies differed by a mean 0.018 eV (under 2%), and by at most 0.05 eV but for two reaction energies (0.13 and 0.28 eV), whose searches probably found different products. The other 2 weren't compared. RPBE has no dispersion term, so can put a state that dispersion binds, as it does a large adsorbed molecule, far too high. The methods' agreement is therefore also counted without it."], "members": [{"member": "0, (*N)₃SiF, bond to *N (a back bond)", "note": "Other bonds changed too, so its value isn't this step's."}, {"member": "1, (*N)₂SiF₂, bond to *N (a back bond)", "note": "Its own record lists a doubt.", "r²SCAN+rVV10": -0.37, "HSE06-D3(BJ)": -0.16, "rev-vdW-DF2": -0.25, "RPBE": 0.67}, {"member": "2, (*N)SiF₃, bond to *N (a back bond)", "note": "Its own record lists a doubt.", "r²SCAN+rVV10": -0.79, "HSE06-D3(BJ)": -0.55, "rev-vdW-DF2": -0.63, "RPBE": 0.38}], "agreement": {"margin": 0.03, "all methods but RPBE": {"on_each_member's_sign": {"agree": 2, "disagree": 0}, "on_each_pair's_order": {"agree": 1, "disagree": 0}}, "all methods": {"on_each_member's_sign": {"agree": 0, "disagree": 2}, "on_each_pair's_order": {"agree": 1, "disagree": 0}}, "HSE06-D3(BJ) against r²SCAN+rVV10": {"on_each_member's_sign": {"agree": 2, "disagree": 0}, "on_each_pair's_order": {"agree": 1, "disagree": 0}, "mean_difference": 0.225, "mean_absolute_difference_as_percent_of_the_mean_size": 38.8, "mean_absolute_difference_in_changes_between_members_as_percent_of_their_mean_size": 7.1}, "rev-vdW-DF2 against r²SCAN+rVV10": {"on_each_member's_sign": {"agree": 2, "disagree": 0}, "on_each_pair's_order": {"agree": 1, "disagree": 0}, "mean_difference": 0.14, "mean_absolute_difference_as_percent_of_the_mean_size": 24.1, "mean_absolute_difference_in_changes_between_members_as_percent_of_their_mean_size": 9.5}, "RPBE against r²SCAN+rVV10": {"on_each_member's_sign": {"agree": 0, "disagree": 2}, "on_each_pair's_order": {"agree": 1, "disagree": 0}, "mean_difference": 1.1, "mean_absolute_difference_as_percent_of_the_mean_size": 190.5, "mean_absolute_difference_in_changes_between_members_as_percent_of_their_mean_size": 31.0}}}, {"quantity": "the adsorption energy, in eV", "methods_and_checks": ["Plane-wave PAW DFT on slabs in VASP 6.6.1, with no zero-point terms. A learned potential proposed the structures, r²SCAN+rVV10 converged them, and any other method is a single point on those. Where 17 saddles from the same search were set against experiments, mostly for small molecules on silicon and metals, r²SCAN+rVV10's energy from the gas was off by 0.38 eV on average (70% of their mean size), and too low in 16. Against seven measured activation energies of eliminations from silanes, halodisilanes and germanes in the gas, r²SCAN+rVV10 with zero-point terms was off by 0.18 eV on average (8%), and missed our mark on the changes between like reactions (0.28 eV off, or about 100% of their mean size). On those molecules ωB97M-V (7%) and CCSD(T) (5%) met our marks. The highest step of one atom's removal didn't predict the measured activation energies of eight whole etches of Si and SiO₂, and missed our mark. Three of those, all by halogens or their atoms, had a stage for which no path to a stable product was found, and the other five were off by 0.8 eV on average (about 80%). These checks, and any counts of repeated searches, are from calculations in our DFT code, another code. The quickest 26 of 28 steps that were searched afresh in both codes had the same sort of outcome, though in one a search found only a part of the path. Their r²SCAN+rVV10 barriers and other energies differed by a mean 0.018 eV (under 2%), and by at most 0.05 eV but for two reaction energies (0.13 and 0.28 eV), whose searches probably found different products. The other 2 weren't compared. RPBE has no dispersion term, so can put a state that dispersion binds, as it does a large adsorbed molecule, far too high. The methods' agreement is therefore also counted without it."], "members": [{"member": "0, (*N)₃SiF, bond to *N (a back bond)", "note": "Its own record lists a doubt.", "r²SCAN+rVV10": -1.57, "HSE06-D3(BJ)": -1.48, "rev-vdW-DF2": -1.5, "RPBE": -0.7}, {"member": "1, (*N)₂SiF₂, bond to *N (a back bond)", "note": "Its own record lists a doubt.", "r²SCAN+rVV10": -1.35, "HSE06-D3(BJ)": -1.23, "rev-vdW-DF2": -1.25, "RPBE": -0.46}, {"member": "2, (*N)SiF₃, bond to *N (a back bond)", "note": "Its own record lists a doubt.", "r²SCAN+rVV10": -1.42, "HSE06-D3(BJ)": -1.27, "rev-vdW-DF2": -1.3, "RPBE": -0.44}], "agreement": {"margin": 0.03, "all methods but RPBE": {"on_each_member's_sign": {"agree": 3, "disagree": 0}, "on_each_pair's_order": {"agree": 3, "disagree": 0}}, "all methods": {"on_each_member's_sign": {"agree": 3, "disagree": 0}, "on_each_pair's_order": {"agree": 2, "disagree": 0, "too_close_to_tell": 1}}, "HSE06-D3(BJ) against r²SCAN+rVV10": {"on_each_member's_sign": {"agree": 3, "disagree": 0}, "on_each_pair's_order": {"agree": 3, "disagree": 0}, "mean_difference": 0.12, "mean_absolute_difference_as_percent_of_the_mean_size": 8.3, "mean_absolute_difference_in_changes_between_members_as_percent_of_their_mean_size": 27.3}, "rev-vdW-DF2 against r²SCAN+rVV10": {"on_each_member's_sign": {"agree": 3, "disagree": 0}, "on_each_pair's_order": {"agree": 3, "disagree": 0}, "mean_difference": 0.0967, "mean_absolute_difference_as_percent_of_the_mean_size": 6.7, "mean_absolute_difference_in_changes_between_members_as_percent_of_their_mean_size": 22.7}, "RPBE against r²SCAN+rVV10": {"on_each_member's_sign": {"agree": 3, "disagree": 0}, "on_each_pair's_order": {"agree": 2, "disagree": 0, "too_close_to_tell": 1}, "mean_difference": 0.913, "mean_absolute_difference_as_percent_of_the_mean_size": 63.1, "mean_absolute_difference_in_changes_between_members_as_percent_of_their_mean_size": 50.0}}}, {"quantity": "the reaction energy, in eV", "methods_and_checks": ["Plane-wave PAW DFT on slabs in VASP 6.6.1, with no zero-point terms. A learned potential proposed the structures, r²SCAN+rVV10 converged them, and any other method is a single point on those. Where 17 saddles from the same search were set against experiments, mostly for small molecules on silicon and metals, r²SCAN+rVV10's energy from the gas was off by 0.38 eV on average (70% of their mean size), and too low in 16. Against seven measured activation energies of eliminations from silanes, halodisilanes and germanes in the gas, r²SCAN+rVV10 with zero-point terms was off by 0.18 eV on average (8%), and missed our mark on the changes between like reactions (0.28 eV off, or about 100% of their mean size). On those molecules ωB97M-V (7%) and CCSD(T) (5%) met our marks. The highest step of one atom's removal didn't predict the measured activation energies of eight whole etches of Si and SiO₂, and missed our mark. Three of those, all by halogens or their atoms, had a stage for which no path to a stable product was found, and the other five were off by 0.8 eV on average (about 80%). These checks, and any counts of repeated searches, are from calculations in our DFT code, another code. The quickest 26 of 28 steps that were searched afresh in both codes had the same sort of outcome, though in one a search found only a part of the path. Their r²SCAN+rVV10 barriers and other energies differed by a mean 0.018 eV (under 2%), and by at most 0.05 eV but for two reaction energies (0.13 and 0.28 eV), whose searches probably found different products. The other 2 weren't compared. RPBE has no dispersion term, so can put a state that dispersion binds, as it does a large adsorbed molecule, far too high. The methods' agreement is therefore also counted without it."], "members": [{"member": "0, (*N)₃SiF, bond to *N (a back bond)", "note": "Its own record lists a doubt. It's to the lowest product found, which is at another bond or site than the path. The path's own is -0.40 eV in r²SCAN+rVV10.", "r²SCAN+rVV10": -2.08, "HSE06-D3(BJ)": -1.93, "rev-vdW-DF2": -1.84, "RPBE": -1.58}, {"member": "1, (*N)₂SiF₂, bond to *N (a back bond)", "note": "Its own record lists a doubt. It's to the lowest product found, which is at another bond or site than the path. The path's own is -0.97 eV in r²SCAN+rVV10.", "r²SCAN+rVV10": -1.5, "HSE06-D3(BJ)": -1.39, "rev-vdW-DF2": -1.33, "RPBE": -1.25}, {"member": "2, (*N)SiF₃, bond to *N (a back bond)", "note": "Its own record lists a doubt.", "r²SCAN+rVV10": -0.14, "HSE06-D3(BJ)": 0.03, "rev-vdW-DF2": -0.11, "RPBE": -0.52}], "agreement": {"margin": 0.03, "all methods but RPBE": {"on_each_member's_sign": {"agree": 2, "disagree": 0, "too_close_to_tell": 1}, "on_each_pair's_order": {"agree": 3, "disagree": 0}}, "all methods": {"on_each_member's_sign": {"agree": 2, "disagree": 0, "too_close_to_tell": 1}, "on_each_pair's_order": {"agree": 3, "disagree": 0}}, "HSE06-D3(BJ) against r²SCAN+rVV10": {"on_each_member's_sign": {"agree": 2, "disagree": 0, "too_close_to_tell": 1}, "on_each_pair's_order": {"agree": 3, "disagree": 0}, "mean_difference": 0.143, "mean_absolute_difference_as_percent_of_the_mean_size": 11.6, "mean_absolute_difference_in_changes_between_members_as_percent_of_their_mean_size": 3.1}, "rev-vdW-DF2 against r²SCAN+rVV10": {"on_each_member's_sign": {"agree": 3, "disagree": 0}, "on_each_pair's_order": {"agree": 3, "disagree": 0}, "mean_difference": 0.147, "mean_absolute_difference_as_percent_of_the_mean_size": 11.8, "mean_absolute_difference_in_changes_between_members_as_percent_of_their_mean_size": 10.8}, "RPBE against r²SCAN+rVV10": {"on_each_member's_sign": {"agree": 3, "disagree": 0}, "on_each_pair's_order": {"agree": 3, "disagree": 0}, "mean_difference": 0.123, "mean_absolute_difference_as_percent_of_the_mean_size": 30.4, "mean_absolute_difference_in_changes_between_members_as_percent_of_their_mean_size": 45.4}}}]}